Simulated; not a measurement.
{"formula": "Ca3GaAs3", "space_group": "Pnma", "property": "Seebeck coefficient against doping and temperature", "of": {"carriers": "electrons"}, "method": {"name": "Boltzmann equation at a constant relaxation time, on HSE06's bands with spin–orbit coupling, as our own script fitted them to its levels and r²SCAN's", "program": "The DFT code and BoltzTraP2 26.3.1", "known_error": "In our tests on 16 doped crystals with gaps under 1 eV in r²SCAN, it missed 66 measured coefficients by 20 μV/K in the median, and nine in ten by under 70. Our checks add no k-points between the lines that a note describes, so a value can occasionally be off by several times what they show, above all where many bands cross near an edge, as in a supercell."}, "notes": ["Each mass is that of one parabolic band with as many electrons and the same conductivity or Seebeck coefficient. Those are of the electrons alone, and count the undoped crystal's own among them.", "While one sign of carrier conducts, the coefficient depends on how the relaxation time changes with energy, and not on its length. The second set of values has scattering in proportion to the density of states, which in doped crystals missed measurements by more, nearly always falling short, and sometimes had the wrong sign.", "The highest power factor is sought among the dopings of 10¹⁷ to 10²¹ per cm³ that give the coefficient the carriers' own sign, and leave the Fermi level within 0.5 eV of the gap.", "Doping only moves the Fermi level in the static crystal's bands, which is crude at 10²¹ per cm³. Phonon drag and polarons are left out, and whether the crystal can be so doped or so heated isn't calculated."], "caution": "Some of these results are doubtful; see the notes after them.", "values": {"net_doping_per_cm3": [1e+18, 1e+19, 1e+20, 1e+21], "seebeck_coefficient_microvolt_per_K": {"300 K": [-465, -270, -97, -16], "600 K": [-544, -347, -157, -33], "900 K": [-570, -391, -198, -49]}, "seebeck_coefficient_with_scattering_by_density_of_states_microvolt_per_K": {"300 K": [-422, -231, -79, 0], "600 K": [-509, -313, -129, -12], "900 K": [-529, -356, -165, -22]}, "seebeck_coefficient_by_axis_microvolt_per_K": {"a": {"300 K": [-465, -269, -91, -4], "600 K": [-531, -333, -137, -3], "900 K": [-540, -364, -166, -8]}, "b": {"300 K": [-467, -272, -100, -17], "600 K": [-549, -351, -162, -35], "900 K": [-583, -397, -205, -52]}, "c": {"300 K": [-437, -239, -57, -30], "600 K": [-505, -308, -124, -44], "900 K": [-402, -360, -178, -63]}}, "conductivity_over_relaxation_time_1e18_per_ohm_m_s": {"300 K": [0.095, 0.94, 9.2, 65], "600 K": [0.091, 0.9, 8.8, 64], "900 K": [0.089, 0.86, 8.3, 63]}, "conductivity_over_relaxation_time_by_axis_1e18_per_ohm_m_s": {"a": {"300 K": [0.054, 0.54, 5.1, 13], "600 K": [0.049, 0.49, 4.5, 13], "900 K": [0.044, 0.42, 3.9, 13]}, "b": {"300 K": [0.22, 2.2, 22, 180], "600 K": [0.21, 2.1, 21, 180], "900 K": [0.22, 2.1, 21, 170]}, "c": {"300 K": [0.012, 0.11, 0.76, 5.0], "600 K": [0.0083, 0.081, 0.64, 4.7], "900 K": [0.0077, 0.066, 0.57, 4.5]}}, "undoped_seebeck_coefficient_microvolt_per_K": {"600 K": -296, "900 K": -266}, "undoped_seebeck_coefficient_with_scattering_by_density_of_states_microvolt_per_K": {"600 K": 39, "900 K": -134}, "undoped_seebeck_coefficient_by_axis_microvolt_per_K": {"a": {"600 K": -257, "900 K": -171}, "b": {"600 K": -474, "900 K": -405}, "c": {"600 K": 670, "900 K": 496}}, "undoped_conductivity_over_relaxation_time_1e18_per_ohm_m_s": {"600 K": 0.00049, "900 K": 0.02}, "undoped_conductivity_over_relaxation_time_by_axis_1e18_per_ohm_m_s": {"a": {"600 K": 0.00027, "900 K": 0.011}, "b": {"600 K": 0.001, "900 K": 0.043}, "c": {"600 K": 0.00018, "900 K": 0.0065}}, "undoped_carriers_of_each_sign_per_cm3": {"600 K": 3400000000000000.0, "900 K": 1.6e+17}, "fermi_level_above_the_conduction_band_bottom_eV": {"300 K": [-0.07, -0.01, 0.09, 0.47], "600 K": [-0.2, -0.08, 0.07, 0.47], "900 K": [-0.35, -0.17, 0.04, 0.46]}, "conductivity_mass_in_electron_masses": {"300 K": [0.3, 0.3, 0.31, 0.43], "600 K": [0.31, 0.31, 0.32, 0.44], "900 K": [0.33, 0.33, 0.34, 0.45]}, "seebeck_mass_in_electron_masses": {"300 K": [0.8, 0.8, 0.74, 0.54], "600 K": [0.74, 0.74, 0.7, 0.55], "900 K": [0.7, 0.7, 0.68, 0.55]}, "highest_power_factor_over_relaxation_time_1e10_W_per_m_K2_s": {"300 K": 9.7, "600 K": 22, "900 K": 34}, "doping_at_that_power_factor_per_cm3": {"300 K": 5e+19, "600 K": 1e+20, "900 K": 2e+20}, "seebeck_coefficient_at_that_power_factor_microvolt_per_K": {"300 K": -147, "600 K": -157, "900 K": -162}, "gap_of_these_bands_eV": 0.95}, "structure": {"cell": {"a": 12.216, "b": 4.192, "c": 13.42}, "sites": [["Ca", "4c", 0.0647, 0.25, 0.1084], ["Ca", "4c", 0.2733, 0.25, 0.2847], ["Ca", "4c", 0.3526, 0.25, 0.9991], ["Ga", "4c", 0.0625, 0.25, 0.7025], ["As", "4c", 0.0421, 0.25, 0.3506], ["As", "4c", 0.1057, 0.25, 0.8864], ["As", "4c", 0.2483, 0.25, 0.6225]], "relaxed_in": "r²SCAN", "starting_structure": "a calculated one from the Materials Project"}, "ground_state": {"method": "r²SCAN", "program": "dft", "energy_above_hull_meV_per_atom": 0, "magnetic_order": "none"}, "notes_on_the_results": {"notes": ["The bands are r²SCAN's, corrected by a fit to HSE06's own levels at 34 k-points. Near the edges the fit misses a point that is left out of it by about 7 meV, on average.", "The bands have a gap of 0.95 eV, against a gap of 0.68 eV in r²SCAN with spin–orbit coupling. HSE06 was made self-consistent on a thin k-mesh, which can widen a narrow gap by about 0.05 eV.", "The sums count the calculated bands' states within 1.2 eV of the band edges, with BoltzTraP2's limit on the Fermi function's argument (fd._FD_XMAX) set to 60. For the second set, our script finds the mean squared velocity at each energy in bins of 0.005 meV, on up to eight randomly shifted k-meshes.", "BoltzTraP2 interpolated the bands from 204 k-points that symmetry leaves distinct, and misses further points near the edges by about 2 meV. The crystal's lattice planes lie up to 13.4 Å apart, so each k-point near a band edge was put on a line of 12 across the zone, at right angles to those planes. As a check, the sums were repeated with lines of half as many, and with a Fourier series that is smoother from one line to the next, each time with other random shifts. That changes the given tables of Seebeck coefficients and conductivities by 5% or less, with a coefficient's size taken as at least 86 μV/K and at most 500.", "The undoped crystal's own electrons and holes change the coefficient by 10 μV/K or more up to 10¹⁸ per cm³ at 900 K, and the second set's often at heavier doping and lower temperature too. Those values hang on the gap, and on giving electrons and holes the same relaxation time.", "The undoped values hang on the gap, and the coefficient above all on the assumption that electrons and holes have the same relaxation time. At 600 K the two sets disagree even in its sign, so the bands alone don't settle it. At 600 K they hold only for a perfect crystal, since a real one's defects can outnumber so few carriers. At 300 K so few carriers cross the gap that they aren't given.", "The values without an axis are for grains of all orientations side by side. It can conduct under 5% as well along c as it does at best, so the coefficient there is of little use, and a few carriers of the other sign can set it.", "The remaining notes are on the crystal's structure and ground state.", "At its size, the gap in r²SCAN is typically 20 to 40% too narrow, by our tests, and can be under half the real one."]}, "run_times": {"this_property": ["r²SCAN+SOC single point with band energies, 7 runs (28 atoms, 32 k-points): from 31 s (bands at 4 k-points) to 3.2 min (bands at 28 k-points) on 16 vCPUs, summing to 14 min.", "Gaussian-process model of a hybrid's correction to the bands, 3 runs: 2 to 3 s each on 4 vCPUs (AMD EPYC), summing to 7 s.", "HSE06+SOC single point with band energies, 5 runs (28 atoms, 6 k-points, bands at 6 k-points, light settings): 4.3 to 6.7 min each on 32 vCPUs (Intel Xeon), summing to 27 min.", "r²SCAN+SOC single point with band energies, 2 runs (28 atoms, 32 k-points): 2.6 min (bands at 29 k-points) and 3.8 min (bands at 30 k-points) on 16 vCPUs (Intel Xeon).", "BoltzTraP2, band interpolation and Boltzmann transport, 3 runs (28 atoms, 19 bands): from 9 s to 12 s (both of those: 204 irreducible k-points) on 4 vCPUs (AMD EPYC), summing to 32 s.", "Together these used 20 vCPU-hours."]}}